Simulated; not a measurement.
{"formula": "CaY2Cu9", "space_group": "R-3m", "property": "plasma frequency and Fermi velocity", "method": {"name": "r²SCAN", "program": "The DFT code and BoltzTraP2 26.3.1", "known_error": "In our tests on 28 metals, its plasma frequencies missed the measured ones by 13% in the median and were mostly too high, most of all in the magnets Fe and FeSn, at 1.7 and 2.6 times the measured."}, "notes": ["BoltzTraP2 interpolated the bands from 2128 irreducible k-points. The sums over the Fermi surface are at 300 K, without spin–orbit coupling. The plasma frequency is Drude's, unscreened. All electrons are taken to have one mean free path λ, which isn't calculated. Correlations that make electrons heavier are left out."], "structure": {"cell": {"a": 5.123, "c": 24.81}, "sites": [["Ca", "3a", 0, 0, 0], ["Y", "6c", 0, 0, 0.141], ["Cu", "3b", 0, 0, 0.5], ["Cu", "6c", 0, 0, 0.3324], ["Cu", "18h", 0.1663, 0.8337, 0.4151]], "relaxed_in": "r²SCAN", "starting_structure": "a calculated one from the Alexandria database"}, "values": {"plasma_frequency_eV": 4.11, "rms_fermi_velocity_1e5_m_per_s": 4.16, "resistivity_times_mean_free_path_1e-16_ohm_m2": 13.4, "lowest_plasma_frequency_eV": 4.01, "highest_plasma_frequency_eV": 4.16, "resistivity_times_mean_free_path_along_best_axis_1e-16_ohm_m2": 12.9, "resistivity_times_mean_free_path_along_worst_axis_1e-16_ohm_m2": 14.4}, "ground_state": {"method": "r²SCAN", "program": "dft", "energy_above_hull_meV_per_atom": 40, "magnetic_order": "none"}, "notes_on_the_results": {"notes": ["The plasma frequency is 4.16 eV in the ab plane and 4.01 along c, with a root mean square of 4.11. On their own k-mesh, these sums have 0.58 states per eV and atom at the Fermi level.", "The resistivity times λ is 12.9 × 10⁻¹⁶ Ω m² in the ab plane and 14.4 along c, with a harmonic mean of 13.4."]}, "run_times": {"this_property": ["r²SCAN single point with band energies (12 atoms, 256 k-points, bands at 58 k-points): 22 s on 4 vCPUs (AMD EPYC).", "r²SCAN single point with band energies, 11 runs (12 atoms, 256 k-points): from 9 s (bands at 132 k-points) to 31 s (bands at 710 k-points) on 16 vCPUs (AMD EPYC), summing to 4.1 min.", "BoltzTraP2, band interpolation and Boltzmann transport, 5 runs (12 atoms, 9 bands): from 4 s (58 irreducible k-points) to 26 s (2,128 irreducible k-points) on 4 vCPUs (Intel Xeon), summing to 49 s.", "Together these used 70 vCPU-minutes."]}}